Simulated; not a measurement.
{"formula": "C12H18Cl2N2PdS", "space_group": "P-1", "property": "electric field gradients and quadrupole couplings", "method": {"name": "r²SCAN+rVV10", "program": "dft", "known_error": "In our tests on 74 crystals, 83 quadrupole couplings of various elements lay typically 10% from the measured ones, and within 25% four times in five, though small ones can be far off."}, "notes": ["The gradients are for atoms at rest. Vzz is the tensor's principal value of largest size. A coupling is the size of eQVzz/h, for the isotope's tabulated quadrupole moment Q (Stone, IAEA, INDC(NDS)-0833, 2021). A site's number counts its element's sites in the structure's order.", "Our tests had no ²H, and no ¹⁴N in a molecule. Where water or a CH₃, NH₃ or NH₄ group turns, a measured coupling is an average, and can be far smaller.", "The remaining notes are on the crystal's structure and ground state.", "In a crystal of molecules, the gap in r²SCAN+rVV10 was typically 35 to 45% narrower than by G₀W₀ in our tests."], "caution": "Some of these results are doubtful; see the notes after them.", "structure": {"cell": {"a": 7.924, "b": 8.323, "c": 11.28, "alpha": 93.62, "beta": 101.94, "gamma": 100.07}, "sites": [["N", "2i", 0.2322, 0.3748, 0.1833], ["N", "2i", 0.2643, 0.0118, 0.4085], ["H", "2i", 0.0937, 0.2467, 0.7576], ["H", "2i", 0.0929, 0.352, 0.5555], ["H", "2i", 0.1191, 0.58, 0.1476], ["H", "2i", 0.1478, 0.7817, 0.6241], ["H", "2i", 0.1581, 0.4741, 0.018], ["H", "2i", 0.2028, 0.4947, 0.3426], ["H", "2i", 0.2942, 0.2559, 0.0337], ["H", "2i", 0.3109, 0.3267, 0.3657], ["H", "2i", 0.3708, 0.0142, 0.5914], ["H", "2i", 0.3607, 0.7428, 0.0758], ["H", "2i", 0.3869, 0.7742, 0.2964], ["H", "2i", 0.4016, 0.2272, 0.7289], ["H", "2i", 0.4172, 0.138, 0.2843], ["H", "2i", 0.4184, 0.5118, 0.6798], ["H", "2i", 0.435, 0.0508, 0.1402], ["H", "2i", 0.4822, 0.3517, 0.1453], ["H", "2i", 0.4794, 0.5842, 0.0859], ["H", "2i", 0.4848, 0.4023, 0.565], ["Pd", "2i", 0.0095, 0.7879, 0.8359], ["C", "2i", 0.0047, 0.8088, 0.3225], ["C", "2i", 0.0067, 0.7512, 0.4355], ["C", "2i", 0.1395, 0.8243, 0.5346], ["C", "2i", 0.1374, 0.9389, 0.3153], ["C", "2i", 0.2137, 0.5197, 0.1132], ["C", "2i", 0.2647, 0.9542, 0.5166], ["C", "2i", 0.3025, 0.4338, 0.3152], ["C", "2i", 0.3491, 0.2799, 0.1316], ["C", "2i", 0.36, 0.1214, 0.1867], ["C", "2i", 0.3873, 0.6396, 0.1275], ["C", "2i", 0.4683, 0.6969, 0.2616], ["C", "2i", 0.4788, 0.5526, 0.3383], ["S", "2i", 0.1386, 1.0035, 0.1655], ["Cl", "2i", 0.1664, 0.5809, 0.8048], ["Cl", "2i", 0.2631, 0.986, 0.8701]], "relaxed_in": "r²SCAN+rVV10", "starting_structure": "a measured one from the Crystallography Open Database"}, "values": {"sites": {"N1": {"Vzz_1e21_V_per_m2": -4.19, "asymmetry": 0.25, "isotope": "14N", "quadrupole_coupling_size_MHz": 2.07, "highest_NQR_line_MHz": 1.68}, "N2": {"Vzz_1e21_V_per_m2": -9.52, "asymmetry": 0.19, "isotope": "14N", "quadrupole_coupling_size_MHz": 4.71, "highest_NQR_line_MHz": 3.76}, "H1": {"Vzz_1e21_V_per_m2": 2.85, "asymmetry": 0.08, "isotope": "2H", "quadrupole_coupling_size_MHz": 0.197, "highest_NQR_line_MHz": 0.152}, "H2": {"Vzz_1e21_V_per_m2": 2.86, "asymmetry": 0.04, "isotope": "2H", "quadrupole_coupling_size_MHz": 0.197, "highest_NQR_line_MHz": 0.15}, "H3": {"Vzz_1e21_V_per_m2": 2.67, "asymmetry": 0.06, "isotope": "2H", "quadrupole_coupling_size_MHz": 0.185, "highest_NQR_line_MHz": 0.141}, "H4": {"Vzz_1e21_V_per_m2": 2.77, "asymmetry": 0.06, "isotope": "2H", "quadrupole_coupling_size_MHz": 0.191, "highest_NQR_line_MHz": 0.146}, "H5": {"Vzz_1e21_V_per_m2": 2.68, "asymmetry": 0.06, "isotope": "2H", "quadrupole_coupling_size_MHz": 0.185, "highest_NQR_line_MHz": 0.142}, "H6": {"Vzz_1e21_V_per_m2": 2.65, "asymmetry": 0.05, "isotope": "2H", "quadrupole_coupling_size_MHz": 0.183, "highest_NQR_line_MHz": 0.14}, "H7": {"Vzz_1e21_V_per_m2": 2.63, "asymmetry": 0.06, "isotope": "2H", "quadrupole_coupling_size_MHz": 0.182, "highest_NQR_line_MHz": 0.139}, "H8": {"Vzz_1e21_V_per_m2": 2.64, "asymmetry": 0.07, "isotope": "2H", "quadrupole_coupling_size_MHz": 0.182, "highest_NQR_line_MHz": 0.14}, "H9": {"Vzz_1e21_V_per_m2": 2.82, "asymmetry": 0.07, "isotope": "2H", "quadrupole_coupling_size_MHz": 0.195, "highest_NQR_line_MHz": 0.15}, "H10": {"Vzz_1e21_V_per_m2": 2.7, "asymmetry": 0.01, "isotope": "2H", "quadrupole_coupling_size_MHz": 0.187, "highest_NQR_line_MHz": 0.141}, "H11": {"Vzz_1e21_V_per_m2": 2.72, "asymmetry": 0.02, "isotope": "2H", "quadrupole_coupling_size_MHz": 0.188, "highest_NQR_line_MHz": 0.142}, "H12": {"Vzz_1e21_V_per_m2": 2.73, "asymmetry": 0.01, "isotope": "2H", "quadrupole_coupling_size_MHz": 0.189, "highest_NQR_line_MHz": 0.142}, "H13": {"Vzz_1e21_V_per_m2": 2.65, "asymmetry": 0.03, "isotope": "2H", "quadrupole_coupling_size_MHz": 0.183, "highest_NQR_line_MHz": 0.138}, "H14": {"Vzz_1e21_V_per_m2": 2.65, "asymmetry": 0.02, "isotope": "2H", "quadrupole_coupling_size_MHz": 0.183, "highest_NQR_line_MHz": 0.138}, "H15": {"Vzz_1e21_V_per_m2": 2.67, "asymmetry": 0.05, "isotope": "2H", "quadrupole_coupling_size_MHz": 0.185, "highest_NQR_line_MHz": 0.141}, "H16": {"Vzz_1e21_V_per_m2": 2.59, "asymmetry": 0.05, "isotope": "2H", "quadrupole_coupling_size_MHz": 0.179, "highest_NQR_line_MHz": 0.137}, "H17": {"Vzz_1e21_V_per_m2": 2.74, "asymmetry": 0.02, "isotope": "2H", "quadrupole_coupling_size_MHz": 0.19, "highest_NQR_line_MHz": 0.143}, "H18": {"Vzz_1e21_V_per_m2": 2.78, "asymmetry": 0.02, "isotope": "2H", "quadrupole_coupling_size_MHz": 0.192, "highest_NQR_line_MHz": 0.145}, "Pd": {"Vzz_1e21_V_per_m2": null}, "C1": {"Vzz_1e21_V_per_m2": 2.97, "asymmetry": 0.25}, "C2": {"Vzz_1e21_V_per_m2": 3.74, "asymmetry": 0.1}, "C3": {"Vzz_1e21_V_per_m2": 3.37, "asymmetry": 0.09}, "C4": {"Vzz_1e21_V_per_m2": -2.14, "asymmetry": 0.28}, "C5": {"Vzz_1e21_V_per_m2": 3.43, "asymmetry": 0.25}, "C6": {"Vzz_1e21_V_per_m2": 3.07, "asymmetry": 0.77}, "C7": {"Vzz_1e21_V_per_m2": 3.1, "asymmetry": 0.23}, "C8": {"Vzz_1e21_V_per_m2": 3.18, "asymmetry": 0.44}, "C9": {"Vzz_1e21_V_per_m2": 3.4, "asymmetry": 0.33}, "C10": {"Vzz_1e21_V_per_m2": -0.61, "asymmetry": 0.94}, "C11": {"Vzz_1e21_V_per_m2": -0.6, "asymmetry": 0.55}, "C12": {"Vzz_1e21_V_per_m2": 0.64, "asymmetry": 0.9}, "S": {"Vzz_1e21_V_per_m2": -15.9, "asymmetry": 0.74, "isotope": "33S", "quadrupole_coupling_size_MHz": 26.7, "highest_NQR_line_MHz": 14.5}, "Cl1": {"Vzz_1e21_V_per_m2": 16.6, "asymmetry": 0.16, "Vzz_axis": "towards a neighbouring Pd", "isotope": "35Cl", "quadrupole_coupling_size_MHz": 32.8, "highest_NQR_line_MHz": 16.5}, "Cl2": {"Vzz_1e21_V_per_m2": 19.0, "asymmetry": 0.1, "Vzz_axis": "towards a neighbouring Pd", "isotope": "35Cl", "quadrupole_coupling_size_MHz": 37.6, "highest_NQR_line_MHz": 18.8}}}, "ground_state": {"method": "r²SCAN+rVV10", "program": "dft", "energy_above_hull_meV_per_atom": 198, "magnetic_order": "none"}, "notes_on_the_results": {"notes": ["In 10²¹ V/m², Vzz comes out as −10.3 (asymmetry 0.42) at Pd. That isn't given as a value, since it's what is left of large parts that cancel, on which our codes have disagreed.", "By Löwdin's projections, Cl1's p orbital along the axis of Vzz holds 1.68 electrons, and the two across it 1.95 each on average; Cl2's p orbital along the axis of Vzz holds 1.63 electrons, and the two across it 1.96 each on average. These counts move charge from anions to cations, so they compare only between sites with like neighbours, and to about 0.03 electron. In our tests such counts followed large changes of a gradient, but not always those of about 10%.", "Where the asymmetry is near 1, Vzz's sign and axis say little."]}, "run_times": {"this_property": ["r²SCAN+rVV10 single point with electric field gradients (72 atoms, 72 k-points): 38 s on 16 vCPUs (AMD EPYC).", "r²SCAN+rVV10 single point (72 atoms, 72 k-points): 38 s on 16 vCPUs (AMD EPYC).", "Together these used 20 vCPU-minutes."]}}